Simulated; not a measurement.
{"formula": "Ce3Pd3Bi4", "space_group": "I-43d", "property": "relaxed structure and ground state", "method": {"name": "optB88-vdW", "program": "VASP 6.6.1", "in_general": "The crystal is relaxed with density functional theory in VASP, a plane-wave PAW code, using optB88-vdW, a nonlocal van der Waals functional, with spin. DFT starts from a learned potential's guess (PET-MAD or PET-OMat) where that lies near the starting structure, and from the starting structure too where the guess goes far. A few collinear magnetic orders are tried wherever a moment survives, and the relaxation keeps the starting symmetry unless such an order lowers it. All this is at 0 K, for perfectly ordered crystals, without zero-point energy, spin–orbit coupling or a Hubbard U. VASP gives the energies, forces and stresses, and our own optimiser moves the atoms and the cell, with the stress corrected for the finite cutoff.", "caveats": ["Spin–orbit coupling, which is left out, may narrow or close this gap. In our tests on 266 insulators with bismuth, pooled over methods from PBE and r²SCAN to hybrids and G₀W₀, it took 0.45 eV off the gap in the median, and up to 1.7."]}, "notes": ["Ce's 4f electrons are in the valence. Functionals often place such levels poorly, and we haven't tested optB88-vdW on them."], "structure": {"cell": {"a": 10.06}, "sites": [["Ce", "12a", 0.375, 0, 0.25], ["Pd", "12b", 0.875, 0, 0.25], ["Bi", "16c", 0.0867, 0.0867, 0.0867]], "relaxed_in": "optB88-vdW", "starting_structure": "a calculated one from the Materials Project", "before_relaxation": {"space_group": "I-43d", "cell": {"a": 10.017}, "sites": [["Ce", "12a", 0.375, 0, 0.25], ["Pd", "12b", 0.875, 0, 0.25], ["Bi", "16c", 0.0849, 0.0849, 0.0849]]}}, "values": {"volume_Å3_per_atom": 25.45, "density_g_per_cm3": 10.28, "formation_energy_eV_per_atom": -0.793, "band_gap_eV": 0.21, "least_direct_gap_eV": 0.23, "magnetic_order": "none"}, "notes_on_the_results": {"notes": ["Relaxed Ce₃Pd₃Bi₄: space group I-43d, 20 atoms in the primitive cell, 25.45 Å³ per atom, 10.28 g/cm³", "Neighbours: Ce has 4 Pd at 3.08 Å and 8 Bi (4 at 3.45 and 4 at 3.52 Å). Pd has 4 Bi at 2.83 Å and 4 Ce at 3.08 Å. Bi has 3 Pd at 2.83 Å and 6 Ce (3 at 3.45 and 3 at 3.52 Å). The shortest Bi–Bi distance is 3.72 Å.", "Formation energy: −0.793 eV per atom, from fcc Ce (space group Fm-3m), fcc Pd (space group Fm-3m, ferromagnetic in optB88-vdW, unlike the real metal) and rhombohedral Bi (space group R-3m).", "Magnetism: no moments survive from a start with parallel spins.", "Band gap (optB88-vdW): 0.21 eV, indirect, from H to a point near k = (0.61, 0.06, 0). At their nearest, the two edges' k-points lie 0.25 Å⁻¹ apart. The least direct gap is 0.23 eV, at a point near k = (0.78, 0, 0). Spin–orbit coupling, which is left out, may narrow or close this gap. In our tests on 266 insulators with bismuth, pooled over methods from PBE and r²SCAN to hybrids and G₀W₀, it took 0.45 eV off the gap in the median, and up to 1.7. Here k is in the reciprocal axes of the conventional cell."]}, "run_times": {"this_calculation": ["VASP, optB88-vdW single point, 2 runs (20 atoms): 7.3 min (3×3×3 k-mesh, spin-polarised, light settings) and 7.3 min (4×4×4 k-mesh) on 32 vCPUs (AMD EPYC).", "The learned potential PET-OMat, finite-difference Hessian to precondition DFT's relaxation (20 atoms): 11 s on 4 vCPUs (AMD EPYC).", "VASP, optB88-vdW relaxation (20 atoms, 3×3×3 k-mesh, 3 steps): 9.8 min on 32 vCPUs (AMD EPYC).", "VASP, optB88-vdW single point with band energies (20 atoms, 4×4×4 k-mesh, bands at 74 k-points): 20 min on 32 vCPUs (Intel Xeon).", "Together these used 24 vCPU-hours."]}}